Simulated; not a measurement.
{"formula": "C33H24N4", "space_group": "P1", "property": "electric field gradients and quadrupole couplings", "method": {"name": "r²SCAN+rVV10", "program": "dft", "known_error": "In our tests on 74 crystals, 83 quadrupole couplings of various elements lay typically 10% from the measured ones, and within 25% four times in five, though small ones can be far off."}, "notes": ["The gradients are for atoms at rest. Vzz is the tensor's principal value of largest size. A coupling is the size of eQVzz/h, for the isotope's tabulated quadrupole moment Q (Stone, IAEA, INDC(NDS)-0833, 2021). A site's number counts its element's sites in the structure's order.", "Our tests had no ²H, and no ¹⁴N in a molecule. Where water or a CH₃, NH₃ or NH₄ group turns, a measured coupling is an average, and can be far smaller.", "The remaining notes are on the crystal's structure and ground state.", "In a crystal of molecules, the gap in r²SCAN+rVV10 was typically 35 to 45% narrower than by G₀W₀ in our tests."], "values": {"sites": {"C1": {"Vzz_1e21_V_per_m2": 3.35, "asymmetry": 0.1}, "C2": {"Vzz_1e21_V_per_m2": 2.7, "asymmetry": 0.21}, "C3": {"Vzz_1e21_V_per_m2": 2.86, "asymmetry": 0.25}, "C4": {"Vzz_1e21_V_per_m2": 2.91, "asymmetry": 0.21}, "C5": {"Vzz_1e21_V_per_m2": 2.97, "asymmetry": 0.24}, "C6": {"Vzz_1e21_V_per_m2": 2.86, "asymmetry": 0.06}, "C7": {"Vzz_1e21_V_per_m2": 3.08, "asymmetry": 0.16}, "C8": {"Vzz_1e21_V_per_m2": 2.94, "asymmetry": 0.31}, "C9": {"Vzz_1e21_V_per_m2": -2.46, "asymmetry": 0.61}, "C10": {"Vzz_1e21_V_per_m2": 2.88, "asymmetry": 0.07}, "C11": {"Vzz_1e21_V_per_m2": 3.39, "asymmetry": 0.07}, "C12": {"Vzz_1e21_V_per_m2": 3.63, "asymmetry": 0.22}, "C13": {"Vzz_1e21_V_per_m2": 3.0, "asymmetry": 0.24}, "C14": {"Vzz_1e21_V_per_m2": 2.76, "asymmetry": 0.32}, "C15": {"Vzz_1e21_V_per_m2": 3.63, "asymmetry": 0.22}, "C16": {"Vzz_1e21_V_per_m2": 3.07, "asymmetry": 0.24}, "C17": {"Vzz_1e21_V_per_m2": 2.77, "asymmetry": 0.1}, "C18": {"Vzz_1e21_V_per_m2": 2.54, "asymmetry": 0.76}, "C19": {"Vzz_1e21_V_per_m2": 2.78, "asymmetry": 0.1}, "C20": {"Vzz_1e21_V_per_m2": 2.78, "asymmetry": 0.18}, "C21": {"Vzz_1e21_V_per_m2": 2.74, "asymmetry": 0.15}, "C22": {"Vzz_1e21_V_per_m2": 3.07, "asymmetry": 0.23}, "C23": {"Vzz_1e21_V_per_m2": -2.42, "asymmetry": 0.62}, "C24": {"Vzz_1e21_V_per_m2": 2.81, "asymmetry": 0.11}, "C25": {"Vzz_1e21_V_per_m2": 3.09, "asymmetry": 0.17}, "C26": {"Vzz_1e21_V_per_m2": 2.87, "asymmetry": 0.36}, "C27": {"Vzz_1e21_V_per_m2": 2.86, "asymmetry": 0.31}, "C28": {"Vzz_1e21_V_per_m2": 2.92, "asymmetry": 0.34}, "C29": {"Vzz_1e21_V_per_m2": 2.82, "asymmetry": 0.24}, "C30": {"Vzz_1e21_V_per_m2": 2.85, "asymmetry": 0.38}, "C31": {"Vzz_1e21_V_per_m2": 2.97, "asymmetry": 0.25}, "C32": {"Vzz_1e21_V_per_m2": -0.88, "asymmetry": 0.53}, "C33": {"Vzz_1e21_V_per_m2": 2.57, "asymmetry": 0.72}, "H1": {"Vzz_1e21_V_per_m2": 2.82, "asymmetry": 0.07, "isotope": "2H", "quadrupole_coupling_size_MHz": 0.195, "highest_NQR_line_MHz": 0.15}, "H2": {"Vzz_1e21_V_per_m2": 2.75, "asymmetry": 0.03, "isotope": "2H", "quadrupole_coupling_size_MHz": 0.19, "highest_NQR_line_MHz": 0.144}, "H3": {"Vzz_1e21_V_per_m2": 2.66, "asymmetry": 0.05, "isotope": "2H", "quadrupole_coupling_size_MHz": 0.184, "highest_NQR_line_MHz": 0.14}, "H4": {"Vzz_1e21_V_per_m2": 2.87, "asymmetry": 0.07, "isotope": "2H", "quadrupole_coupling_size_MHz": 0.198, "highest_NQR_line_MHz": 0.152}, "H5": {"Vzz_1e21_V_per_m2": 2.74, "asymmetry": 0.02, "isotope": "2H", "quadrupole_coupling_size_MHz": 0.189, "highest_NQR_line_MHz": 0.143}, "H6": {"Vzz_1e21_V_per_m2": 2.85, "asymmetry": 0.05, "isotope": "2H", "quadrupole_coupling_size_MHz": 0.197, "highest_NQR_line_MHz": 0.15}, "H7": {"Vzz_1e21_V_per_m2": 2.86, "asymmetry": 0.08, "isotope": "2H", "quadrupole_coupling_size_MHz": 0.198, "highest_NQR_line_MHz": 0.152}, "H8": {"Vzz_1e21_V_per_m2": 2.65, "asymmetry": 0.05, "isotope": "2H", "quadrupole_coupling_size_MHz": 0.183, "highest_NQR_line_MHz": 0.14}, "H9": {"Vzz_1e21_V_per_m2": 2.89, "asymmetry": 0.05, "isotope": "2H", "quadrupole_coupling_size_MHz": 0.2, "highest_NQR_line_MHz": 0.152}, "H10": {"Vzz_1e21_V_per_m2": 2.84, "asymmetry": 0.05, "isotope": "2H", "quadrupole_coupling_size_MHz": 0.196, "highest_NQR_line_MHz": 0.15}, "H11": {"Vzz_1e21_V_per_m2": 2.88, "asymmetry": 0.07, "isotope": "2H", "quadrupole_coupling_size_MHz": 0.199, "highest_NQR_line_MHz": 0.153}, "H12": {"Vzz_1e21_V_per_m2": 2.88, "asymmetry": 0.07, "isotope": "2H", "quadrupole_coupling_size_MHz": 0.199, "highest_NQR_line_MHz": 0.153}, "H13": {"Vzz_1e21_V_per_m2": 2.83, "asymmetry": 0.05, "isotope": "2H", "quadrupole_coupling_size_MHz": 0.196, "highest_NQR_line_MHz": 0.149}, "H14": {"Vzz_1e21_V_per_m2": 2.9, "asymmetry": 0.05, "isotope": "2H", "quadrupole_coupling_size_MHz": 0.2, "highest_NQR_line_MHz": 0.153}, "H15": {"Vzz_1e21_V_per_m2": 2.86, "asymmetry": 0.06, "isotope": "2H", "quadrupole_coupling_size_MHz": 0.198, "highest_NQR_line_MHz": 0.151}, "H16": {"Vzz_1e21_V_per_m2": 2.86, "asymmetry": 0.07, "isotope": "2H", "quadrupole_coupling_size_MHz": 0.198, "highest_NQR_line_MHz": 0.152}, "H17": {"Vzz_1e21_V_per_m2": 2.87, "asymmetry": 0.03, "isotope": "2H", "quadrupole_coupling_size_MHz": 0.198, "highest_NQR_line_MHz": 0.15}, "H18": {"Vzz_1e21_V_per_m2": 2.81, "asymmetry": 0.07, "isotope": "2H", "quadrupole_coupling_size_MHz": 0.194, "highest_NQR_line_MHz": 0.149}, "H19": {"Vzz_1e21_V_per_m2": 2.91, "asymmetry": 0.05, "isotope": "2H", "quadrupole_coupling_size_MHz": 0.201, "highest_NQR_line_MHz": 0.154}, "H20": {"Vzz_1e21_V_per_m2": 2.89, "asymmetry": 0.04, "isotope": "2H", "quadrupole_coupling_size_MHz": 0.2, "highest_NQR_line_MHz": 0.152}, "H21": {"Vzz_1e21_V_per_m2": 2.9, "asymmetry": 0.06, "isotope": "2H", "quadrupole_coupling_size_MHz": 0.2, "highest_NQR_line_MHz": 0.153}, "H22": {"Vzz_1e21_V_per_m2": 2.82, "asymmetry": 0.06, "isotope": "2H", "quadrupole_coupling_size_MHz": 0.195, "highest_NQR_line_MHz": 0.149}, "H23": {"Vzz_1e21_V_per_m2": 2.89, "asymmetry": 0.06, "isotope": "2H", "quadrupole_coupling_size_MHz": 0.2, "highest_NQR_line_MHz": 0.153}, "H24": {"Vzz_1e21_V_per_m2": 2.88, "asymmetry": 0.05, "isotope": "2H", "quadrupole_coupling_size_MHz": 0.199, "highest_NQR_line_MHz": 0.152}, "N1": {"Vzz_1e21_V_per_m2": -9.3, "asymmetry": 0.26, "Vzz_axis": "at 57° to its shortest bond (to C)", "isotope": "14N", "quadrupole_coupling_size_MHz": 4.6, "highest_NQR_line_MHz": 3.75}, "N2": {"Vzz_1e21_V_per_m2": -9.98, "asymmetry": 0.3, "Vzz_axis": "at 54° to its shortest bond (to C)", "isotope": "14N", "quadrupole_coupling_size_MHz": 4.93, "highest_NQR_line_MHz": 4.07}, "N3": {"Vzz_1e21_V_per_m2": -10.2, "asymmetry": 0.3, "Vzz_axis": "at 55° to its shortest bond (to C)", "isotope": "14N", "quadrupole_coupling_size_MHz": 5.03, "highest_NQR_line_MHz": 4.15}, "N4": {"Vzz_1e21_V_per_m2": -9.29, "asymmetry": 0.26, "Vzz_axis": "at 57° to its shortest bond (to C)", "isotope": "14N", "quadrupole_coupling_size_MHz": 4.59, "highest_NQR_line_MHz": 3.74}}}, "structure": {"cell": {"a": 4.54, "b": 5.862, "c": 21.87, "alpha": 89.31, "beta": 88.36, "gamma": 78.7}, "sites": [["C", "1a", 0, 0, 0], ["C", "1a", 0.0155, 0.4119, 0.2755], ["C", "1a", 0.0191, 0.7161, 0.6233], ["C", "1a", 0.0428, 0.2378, 0.7902], ["C", "1a", 0.1175, 0.3829, 0.8336], ["C", "1a", 0.1192, 0.8553, 0.5772], ["C", "1a", 0.1911, 0.0029, 0.7878], ["C", "1a", 0.2778, 0.15, 0.489], ["C", "1a", 0.3263, 0.0259, 0.0792], ["C", "1a", 0.3408, 0.2978, 0.8762], ["C", "1a", 0.3523, 0.3083, 0.4415], ["C", "1a", 0.3579, 0.7707, 0.5355], ["C", "1a", 0.4097, 0.1777, 0.1212], ["C", "1a", 0.4091, 0.9155, 0.8287], ["C", "1a", 0.4301, 0.4408, 0.9208], ["C", "1a", 0.4402, 0.9175, 0.4922], ["C", "1a", 0.4726, 0.7919, 0.0806], ["C", "1a", 0.4876, 0.0591, 0.8746], ["C", "1a", 0.5317, 0.6225, 0.3493], ["C", "1a", 0.6265, 0.0989, 0.164], ["C", "1a", 0.6401, 0.7462, 0.3023], ["C", "1a", 0.6511, 0.3474, 0.9598], ["C", "1a", 0.6653, 0.3889, 0.3601], ["C", "1a", 0.6909, 0.7143, 0.1231], ["C", "1a", 0.6523, 0.0469, 0.6589], ["C", "1a", 0.7696, 0.8659, 0.1659], ["C", "1a", 0.7447, 0.186, 0.6144], ["C", "1a", 0.7749, 0.1066, 0.9565], ["C", "1a", 0.7891, 0.8099, 0.6633], ["C", "1a", 0.882, 0.6431, 0.2643], ["C", "1a", 0.9097, 0.2872, 0.3227], ["C", "1a", 0.9999, 0.7793, 0.2134], ["C", "1a", 0.9773, 0.0944, 0.5719], ["H", "1a", 0.0062, 0.5642, 0.8367], ["H", "1a", 0.0761, 0.9288, 0.2324], ["H", "1a", 0.0648, 0.8104, 0.9969], ["H", "1a", 0.1236, 0.5334, 0.626], ["H", "1a", 0.1975, 0.6701, 0.1919], ["H", "1a", 0.1307, 0.8909, 0.7531], ["H", "1a", 0.2064, 0.3301, 0.2471], ["H", "1a", 0.2003, 0.4781, 0.4399], ["H", "1a", 0.3008, 0.3594, 0.1191], ["H", "1a", 0.3254, 0.6235, 0.9222], ["H", "1a", 0.3432, 0.7083, 0.3775], ["H", "1a", 0.4158, 0.6691, 0.0485], ["H", "1a", 0.4759, 0.5914, 0.5382], ["H", "1a", 0.5231, 0.735, 0.8272], ["H", "1a", 0.4719, 0.1185, 0.6909], ["H", "1a", 0.5372, 0.9275, 0.295], ["H", "1a", 0.6252, 0.8627, 0.4599], ["H", "1a", 0.6894, 0.22, 0.196], ["H", "1a", 0.6424, 0.3685, 0.6105], ["H", "1a", 0.7373, 0.4496, 0.9933], ["H", "1a", 0.7108, 0.702, 0.6985], ["H", "1a", 0.8014, 0.5323, 0.1229], ["H", "1a", 0.8685, 0.3015, 0.7578], ["H", "1a", 1.0137, 0.1079, 0.3322], ["N", "1a", 0.0548, 0.2371, 0.5276], ["N", "1a", 0.1059, 0.1246, 0.0382], ["N", "1a", 0.581, 0.2443, 0.4057], ["N", "1a", 0.6975, 0.9655, 0.9155]], "relaxed_in": "r²SCAN+rVV10", "starting_structure": "a measured one from the Crystallography Open Database"}, "ground_state": {"method": "r²SCAN+rVV10", "program": "dft", "energy_above_hull_meV_per_atom": 195, "magnetic_order": "none"}, "notes_on_the_results": {"notes": ["By Löwdin's projections, N1's p orbital along the axis of Vzz holds 1.62 electrons, and the two across it 1.14 each on average; N2's p orbital along the axis of Vzz holds 1.62 electrons, and the two across it 1.14 each on average; N3's p orbital along the axis of Vzz holds 1.62 electrons, and the two across it 1.13 each on average. These counts move charge from anions to cations, so they compare only between sites with like neighbours, and to about 0.03 electron. In our tests such counts followed large changes of a gradient, but not always those of about 10%.", "The remaining notes are on the crystal's structure and ground state.", "Its volume ends 5% smaller than in the measured structure from which it began. The calculation leaves out thermal and zero-point expansion."]}, "run_times": {"this_property": ["r²SCAN+rVV10 single point with electric field gradients (61 atoms, 70 k-points): 38 s on 16 vCPUs (AMD EPYC).", "r²SCAN+rVV10 single point (61 atoms, 70 k-points): 63 s on 16 vCPUs (AMD EPYC).", "Together these used 27 vCPU-minutes."]}}